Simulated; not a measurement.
{"formula": "Y5GaSe5", "space_group": "C2/m", "property": "electric field gradients and quadrupole couplings", "method": {"name": "r²SCAN+rVV10", "program": "dft", "known_error": "In our tests on 74 crystals, 83 quadrupole couplings of various elements lay typically 10% from the measured ones, and within 25% four times in five, though small ones can be far off."}, "notes": ["The gradients are for atoms at rest. Vzz is the tensor's principal value of largest size. A coupling is the size of eQVzz/h, for the isotope's tabulated quadrupole moment Q (Stone, IAEA, INDC(NDS)-0833, 2021). A site's number counts its element's sites in the structure's order."], "caution": "Some of these results are doubtful; see the notes after them.", "values": {"sites": {"Y1": {"Vzz_1e21_V_per_m2": -8.17, "asymmetry": 0.15}, "Y2": {"Vzz_1e21_V_per_m2": -3.99, "asymmetry": 0.19}, "Y3": {"Vzz_1e21_V_per_m2": -4.52, "asymmetry": 0.77}, "Ga": {"Vzz_1e21_V_per_m2": -1.12, "asymmetry": 0.34, "Vzz_axis": "at 19° to its shortest bond (to Y)", "isotope": "69Ga", "quadrupole_coupling_size_MHz": 4.61, "highest_NQR_line_MHz": 2.35}, "Se1": {"Vzz_1e21_V_per_m2": -5.26, "asymmetry": 0.52}, "Se2": {"Vzz_1e21_V_per_m2": -2.9, "asymmetry": 0.18}, "Se3": {"Vzz_1e21_V_per_m2": -2.73, "asymmetry": 0.55}}}, "structure": {"cell": {"a": 12.989, "b": 5.754, "c": 8.146, "beta": 108.41}, "sites": [["Y", "2a", 0, 0, 0], ["Y", "4i", 0.3377, 0, 0.6689], ["Y", "4i", 0.341, 0, 0.1712], ["Ga", "2b", 0, 0.5, 0], ["Se", "2d", 0, 0.5, 0.5], ["Se", "4i", 0.1705, 0, 0.837], ["Se", "4i", 0.1729, 0, 0.3345]], "relaxed_in": "r²SCAN+rVV10", "starting_structure": "a calculated one from the Alexandria database"}, "ground_state": {"method": "r²SCAN+rVV10", "program": "dft", "energy_above_hull_meV_per_atom": 43, "magnetic_order": "none"}, "notes_on_the_results": {"notes": ["At Ga, a coarser mesh of k-points changes the gradient by 9%.", "By Löwdin's projections, Ga's p orbital along the axis of Vzz holds 0.96 electrons, and the two across it 0.94 each on average. These counts move charge from anions to cations, so they compare only between sites with like neighbours, and to about 0.03 electron. In our tests an imbalance of under 0.2 electron followed the gradient poorly.", "At Y1, Y2, Y3, Se1, Se2 and Se3, a coarser mesh of k-points may change the gradient by up to a quarter, or by 0.04 × 10²¹ V/m² where it is small."]}, "run_times": {"this_property": ["r²SCAN+rVV10 single point with electric field gradients, 2 runs (11 atoms): 15 s (288 k-points) and 22 s (672 k-points) on 16 vCPUs (AMD EPYC).", "r²SCAN+rVV10 single point (11 atoms, 288 k-points): 20 s on 16 vCPUs (AMD EPYC).", "Together these used 15 vCPU-minutes."]}}